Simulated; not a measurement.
{"material": "amorphous SiO₂/largely crystalline HfO₂ with an oxide layer of 75% Mo and 25% Pb", "family": "dipole layers between amorphous silica and largely crystalline hafnia", "design": {"dopant": "Mo", "codopant": "Pb", "share": 25}, "added_cations_1e14_per_cm2": {"Mo": 5.44, "Pb": 1.81}, "method": "Learned potentials made this structure. NEP89 quenched the two films, and PET-MAD relaxed them, and then, with every mass set to 25 u, melted the middle of the stack at 5000 K, held it at 3200 K for 4.5 ps, cooled it to 1400 K in 9 ps and then to 100 K, and relaxed it. r²SCAN at 500 eV (PAW, Γ point, dipole correction) then relaxed it for up to 12 steps, towards 0.12 eV/Å. Atoms tagged 0 stayed where the potentials put them, and those tagged 2 moved as one body. The undoped stacks' and crystalline oxides' values were calculated beforehand in the DFT code, with the same PAW files. A threshold shift is the vacuum step of a blank, which is the same stack with a layer of HfO₂, less this stack's.", "check_against_measurements": "This method missed its check: for six elements, differences between mean shifts were 0.32 V off, where 0.25 was allowed and predicting no change gives 0.44. That supports a large change's direction, and not its size. The other quantities are unchecked. No measured shift was compared for Mo. No measured shift was compared for Pb.", "limits": "There is no silicon channel, gate metal or fixed charge, and the layer was put at the interface by hand. The potentials have no explicit long-range electrostatics. PET-MAD's energies favour large dipoles more than r²SCAN's do, so it probably exaggerates differences between layers. The slab's free faces can set its gap. The melt's height is fixed by an assumed volume for each oxide, which the added thickness mostly repeats.", "note": "This is one small glass. Its step scatters from glass to glass by 0.6 to 1.2 V, depending on the layer, so only the mean of many is a prediction. A state's shares are as the DFT code divides it among the atoms, and another division would give other shares.", "zero_of_the_shifts": "The blank only adds HfO₂ to HfO₂, which should shift nothing, yet its vacuum step lies 0.26 ± 0.05 V from that of the stack with no layer, for an unknown cause. So the zero of these shifts is unsure by about that much, and those from the blank were mostly more negative than the measured ones.", "threshold_shift_of_all_cells_V": {"mean": -0.467, "standard_error": 0.072, "cells": 124, "mean_from_the_stack_with_no_layer": -0.209}, "r2SCAN": {"vacuum_step_hafnia_less_silica_eV": -0.04, "slab_gap_eV": 1.305, "highest_filled_state_shares": {"Si": 0.0, "O": 0.95, "Hf": 0.04, "Mo": 0.0, "Pb": 0.01}, "lowest_empty_state_shares": {"Si": 0.01, "O": 0.42, "Hf": 0.0, "Mo": 0.57, "Pb": 0.0}, "threshold_shift_V": -1.981, "largest_force_left_eV_per_angstrom": 0.084, "dopants": {"Mo": {"effective_coordination_number": 4.19, "oxygen_bond_angstrom": 1.804, "share_of_its_oxygens_on_Si": 0.12, "share_of_its_oxygens_on_Hf": 0.5}, "Pb": {"effective_coordination_number": 4.71, "oxygen_bond_angstrom": 2.436, "share_of_its_oxygens_on_Si": 0.0, "share_of_its_oxygens_on_Hf": 0.75}}, "Si_O_Si_bridges": 45, "oxygens_on_one_Si": 6, "O_O_bonds": 0}, "structure_from_the_learned_potentials": {"cell_angstrom": [10.5, 10.5, 30.0], "elements": "Si O O Si O O Si O O O O O O O O O O O Si Si O Si O O O O Si Si O O Si O O Si Si O Si O Si Si O O O O Si Si O O O O O O O Si Si O O O Si Si Si O O Si O O O Si O O O Si O Hf Hf O Hf O O O Hf O O Hf O O O O O O Hf Hf Hf O O O O Hf O Hf Hf O O Hf Hf O O Hf O Hf Hf O Hf O Hf O Hf O O O O O Hf O O Hf O O O Hf O O O O O O O O O O O Hf O Hf O O O Mo O O Mo O Mo O O O O O Mo O O O Pb O O O O Mo O O Mo Pb", "tags": "1101100101110010011011110110010001000101000001111001001000110110100010101112221221122122211212112222111212211222211211112211221211212112212211121111111111111111111111111111", "positions_angstrom": [[4.157, 9.817, 11.233], [3.403, 6.782, 9.5], [6.627, 9.704, 5.174], [9.563, 0.969, 10.876], [7.427, 6.325, 12.086], [6.718, 4.893, 7.367], [4.509, 2.993, 8.081], [5.881, 2.93, 8.938], [7.6, 8.615, 7.465], [8.771, 7.35, 14.164], [5.217, 5.551, 11.245], [7.079, 9.561, 9.757], [5.556, 5.339, 5.03], [1.045, 4.351, 5.691], [4.214, 9.809, 9.624], [8.348, 3.036, 8.031], [1.243, 9.675, 5.304], [7.464, 4.669, 9.995], [0.439, 5.543, 11.582], [0.204, 8.68, 6.081], [3.447, 8.403, 11.595], [7.181, 9.931, 11.318], [3.237, 0.557, 11.682], [1.28, 8.293, 10.025], [4.457, 6.346, 7.15], [7.978, 0.836, 11.281], [2.5, 7.45, 10.665], [7.862, 9.688, 6.25], [9.864, 2.401, 5.994], [0.368, 4.763, 10.125], [4.021, 10.445, 8.19], [7.293, 3.114, 5.582], [2.915, 6.08, 5.057], [0.646, 3.225, 9.641], [3.371, 5.82, 8.212], [4.822, 3.277, 6.501], [7.117, 3.914, 8.611], [10.076, 10.278, 9.902], [1.555, 5.878, 5.946], [6.74, 5.933, 10.689], [3.652, 4.265, 8.63], [3.831, 10.454, 5.07], [1.917, 5.953, 7.528], [3.85, 1.557, 8.28], [6.113, 4.17, 6.029], [2.706, 2.063, 11.79], [6.666, 7.062, 9.552], [9.928, 6.806, 11.825], [5.649, 9.975, 11.875], [1.891, 1.73, 5.923], [5.171, 9.845, 7.208], [1.993, 2.369, 13.168], [8.015, 0.734, 6.739], [0.844, 2.901, 6.427], [8.6, 7.357, 12.557], [9.223, 9.119, 5.572], [2.683, 10.059, 7.354], [0.941, 3.118, 8.041], [10.478, 8.846, 9.262], [7.63, 8.258, 9.01], [2.395, 0.167, 5.868], [1.904, 6.257, 11.575], [8.098, 8.84, 12.112], [8.362, 2.306, 6.56], [1.914, 2.586, 10.476], [4.749, 7.971, 5.151], [0.517, 7.113, 5.689], [4.431, 6.442, 5.536], [9.16, 7.89, 9.418], [0.293, 8.938, 7.688], [9.853, 2.36, 10.098], [5.069, 9.499, 5.609], [7.524, 9.378, 15.82], [6.588, 2.172, 20.884], [0.053, 2.606, 13.426], [3.726, 9.135, 23.15], [4.843, 7.386, 23.439], [6.208, 0.384, 24.912], [2.478, 7.229, 20.7], [3.724, 5.64, 23.151], [4.841, 0.385, 23.437], [7.802, 5.636, 19.254], [0.062, 1.929, 19.245], [7.506, 9.129, 24.54], [3.726, 2.137, 23.149], [7.612, 3.946, 21.094], [8.976, 5.632, 23.151], [6.252, 2.129, 22.953], [8.651, 0.379, 24.962], [2.742, 9.203, 19.398], [3.842, 0.456, 19.654], [2.258, 9.134, 24.544], [9.047, 7.436, 19.515], [3.402, 3.887, 24.963], [0.214, 4.464, 12.738], [5.126, 3.938, 21.295], [8.65, 3.878, 24.961], [4.84, 3.888, 23.437], [8.655, 7.381, 24.968], [7.503, 2.129, 24.538], [1.246, 9.104, 20.824], [3.382, 5.283, 13.505], [10.07, 2.15, 15.291], [2.255, 2.136, 24.539], [6.525, 9.137, 20.855], [0.959, 3.886, 24.913], [8.977, 9.129, 23.15], [1.225, 5.535, 20.766], [8.372, 4.812, 15.426], [10.095, 7.381, 23.442], [10.091, 3.881, 23.438], [1.006, 9.124, 22.96], [7.506, 5.63, 24.54], [10.424, 7.36, 21.264], [9.129, 0.352, 19.664], [3.407, 7.388, 24.97], [1.295, 2.13, 20.84], [7.846, 9.225, 19.214], [2.363, 0.405, 21.109], [5.107, 0.276, 21.282], [6.254, 9.127, 22.956], [6.214, 7.381, 24.913], [3.855, 3.863, 19.631], [2.419, 3.853, 21.185], [6.209, 3.884, 24.911], [2.255, 5.636, 24.543], [10.366, 0.363, 21.313], [1.002, 2.129, 22.955], [10.323, 5.742, 19.258], [9.0, 3.983, 19.544], [6.253, 5.631, 22.955], [5.214, 2.115, 19.473], [1.003, 5.63, 22.957], [10.332, 3.876, 21.166], [9.697, 3.614, 17.577], [3.401, 0.387, 24.962], [8.975, 2.128, 23.147], [5.171, 9.01, 19.24], [0.964, 7.38, 24.918], [0.96, 0.386, 24.912], [7.654, 0.377, 21.123], [6.444, 5.687, 20.832], [5.142, 7.478, 21.299], [10.091, 0.38, 23.438], [3.509, 7.233, 17.846], [7.04, 2.338, 15.781], [4.046, 0.678, 17.542], [7.945, 7.682, 15.854], [8.406, 2.955, 13.303], [6.47, 6.874, 15.989], [7.485, 3.588, 14.664], [1.452, 0.956, 17.025], [3.924, 7.59, 19.437], [1.585, 3.289, 16.777], [10.376, 9.114, 19.37], [7.675, 7.415, 21.036], [3.737, 2.124, 15.224], [4.106, 3.006, 11.857], [4.607, 4.546, 12.661], [7.984, 2.15, 19.343], [2.283, 5.076, 19.046], [10.34, 1.026, 12.278], [1.105, 5.445, 17.206], [9.202, 0.723, 17.473], [2.698, 2.139, 19.302], [5.895, 4.325, 13.888], [4.125, 3.529, 17.52], [10.46, 1.971, 17.084], [4.865, 5.799, 19.487], [8.949, 7.396, 17.305], [3.191, 2.17, 16.827], [6.673, 0.539, 17.273]]}, "structure_after_r2SCAN": {"cell_angstrom": [10.5, 10.5, 30.0], "elements": "Si O O Si O O Si O O O O O O O O O O O Si Si O Si O O O O Si Si O O Si O O Si Si O Si O Si Si O O O O Si Si O O O O O O O Si Si O O O Si Si Si O O Si O O O Si O O O Si O Hf Hf O Hf O O O Hf O O Hf O O O O O O Hf Hf Hf O O O O Hf O Hf Hf O O Hf Hf O O Hf O Hf Hf O Hf O Hf O Hf O O O O O Hf O O Hf O O O Hf O O O O O O O O O O O Hf O Hf O O O Mo O O Mo O Mo O O O O O Mo O O O Pb O O O O Mo O O Mo Pb", "tags": "1101100101110010011011110110010001000101000001111001001000110110100010101112221221122122211212112222111212211222211211112211221211212112212211121111111111111111111111111111", "positions_angstrom": [[4.23, 9.803, 11.225], [3.446, 6.766, 9.504], [6.627, 9.704, 5.174], [9.672, 0.948, 10.927], [7.534, 6.311, 12.093], [6.718, 4.893, 7.367], [4.509, 2.993, 8.081], [5.88, 2.934, 8.936], [7.6, 8.615, 7.465], [8.948, 7.34, 14.145], [5.302, 5.527, 11.3], [7.171, 9.597, 9.756], [5.556, 5.339, 5.03], [1.045, 4.351, 5.691], [4.257, 9.8, 9.611], [8.348, 3.036, 8.031], [1.243, 9.675, 5.304], [7.49, 4.676, 9.982], [0.527, 5.528, 11.597], [0.204, 8.68, 6.081], [3.511, 8.395, 11.585], [7.272, 9.928, 11.33], [3.304, 0.535, 11.666], [1.332, 8.252, 10.006], [4.457, 6.346, 7.15], [8.087, 0.821, 11.336], [2.557, 7.435, 10.678], [7.862, 9.688, 6.25], [9.864, 2.401, 5.994], [0.465, 4.745, 10.139], [4.021, 10.445, 8.19], [7.293, 3.114, 5.582], [2.915, 6.08, 5.057], [0.721, 3.206, 9.656], [3.371, 5.82, 8.212], [4.822, 3.277, 6.501], [7.117, 3.914, 8.611], [10.151, 10.251, 9.934], [1.555, 5.878, 5.946], [6.803, 5.939, 10.718], [3.652, 4.265, 8.63], [3.831, 10.454, 5.07], [1.917, 5.953, 7.528], [3.85, 1.557, 8.28], [6.113, 4.17, 6.029], [2.841, 2.064, 11.755], [6.7, 7.088, 9.597], [10.013, 6.794, 11.781], [5.726, 9.956, 11.855], [1.891, 1.73, 5.923], [5.171, 9.845, 7.208], [2.173, 2.412, 13.138], [8.015, 0.734, 6.739], [0.844, 2.901, 6.427], [8.71, 7.345, 12.559], [9.223, 9.119, 5.572], [2.683, 10.059, 7.354], [0.941, 3.118, 8.041], [10.52, 8.824, 9.273], [7.666, 8.268, 9.018], [2.395, 0.167, 5.868], [1.99, 6.249, 11.606], [8.177, 8.814, 12.097], [8.362, 2.306, 6.56], [2.02, 2.571, 10.446], [4.749, 7.971, 5.151], [0.517, 7.113, 5.689], [4.431, 6.442, 5.536], [9.195, 7.877, 9.406], [0.293, 8.938, 7.688], [9.937, 2.335, 10.122], [5.069, 9.499, 5.609], [7.941, 9.41, 15.86], [7.263, 2.354, 20.856], [0.23, 2.598, 13.454], [4.429, 9.314, 23.123], [5.546, 7.565, 23.412], [6.911, 0.562, 24.884], [3.172, 7.398, 20.654], [4.427, 5.819, 23.123], [5.544, 0.564, 23.409], [8.468, 5.812, 19.231], [0.753, 2.085, 19.209], [8.21, 9.308, 24.512], [4.429, 2.316, 23.121], [8.305, 4.13, 21.083], [9.679, 5.811, 23.124], [6.955, 2.308, 22.926], [9.354, 0.558, 24.934], [3.421, 9.381, 19.38], [4.5, 0.634, 19.619], [2.961, 9.312, 24.516], [9.727, 7.61, 19.509], [4.105, 4.066, 24.936], [0.305, 4.466, 12.76], [5.82, 4.102, 21.247], [9.354, 4.057, 24.933], [5.544, 4.067, 23.409], [9.358, 7.56, 24.94], [8.206, 2.308, 24.51], [1.932, 9.289, 20.799], [3.492, 5.139, 13.507], [10.602, 2.249, 15.349], [2.958, 2.314, 24.511], [7.199, 9.318, 20.836], [1.662, 4.065, 24.885], [9.68, 9.308, 23.123], [1.911, 5.712, 20.741], [8.641, 4.865, 15.386], [10.798, 7.56, 23.415], [10.794, 4.06, 23.41], [1.709, 9.303, 22.932], [8.209, 5.809, 24.512], [11.121, 7.536, 21.231], [9.805, 0.528, 19.656], [4.11, 7.567, 24.942], [1.988, 2.316, 20.822], [8.512, 9.402, 19.186], [3.059, 0.597, 21.088], [5.792, 0.457, 21.235], [6.957, 9.306, 22.928], [6.917, 7.56, 24.886], [4.532, 4.036, 19.583], [3.124, 4.038, 21.157], [6.912, 4.063, 24.884], [2.958, 5.815, 24.515], [11.066, 0.547, 21.281], [1.705, 2.308, 22.928], [10.992, 5.927, 19.236], [9.67, 4.17, 19.527], [6.956, 5.81, 22.927], [5.895, 2.285, 19.422], [1.706, 5.808, 22.93], [11.033, 4.045, 21.121], [10.376, 3.802, 17.569], [4.104, 0.566, 24.934], [9.678, 2.307, 23.12], [5.85, 9.19, 19.189], [1.667, 7.559, 24.891], [1.663, 0.564, 24.885], [8.34, 0.551, 21.103], [7.127, 5.857, 20.809], [5.821, 7.666, 21.25], [10.794, 0.559, 23.41], [4.202, 7.408, 17.818], [7.34, 2.473, 15.97], [4.69, 0.875, 17.473], [8.385, 7.724, 15.938], [8.592, 2.841, 13.443], [6.957, 6.912, 16.316], [7.691, 3.624, 14.74], [2.101, 1.111, 16.989], [4.615, 7.753, 19.41], [2.214, 3.435, 16.742], [11.048, 9.292, 19.355], [8.362, 7.596, 21.013], [4.279, 2.339, 15.108], [4.277, 2.95, 11.784], [4.754, 4.448, 12.686], [8.672, 2.333, 19.342], [2.94, 5.233, 19.006], [10.495, 1.003, 12.295], [1.727, 5.602, 17.182], [9.846, 0.859, 17.482], [3.364, 2.32, 19.264], [6.106, 4.301, 13.848], [4.769, 3.699, 17.449], [11.11, 2.112, 17.136], [5.534, 5.971, 19.469], [9.555, 7.528, 17.268], [3.82, 2.357, 16.751], [7.246, 0.549, 17.413]]}, "run_times": ["melt and quench of 2 cells with the learned potential PET-MAD, 64 runs (172 atoms): 2,298 to 9,386 s each on 4 vCPUs (AMD EPYC, Intel Xeon).", "r²SCAN relaxation, 128 runs (172 atoms): 112 to 1,208 s each on 16 vCPUs (AMD EPYC, Intel Xeon).", "HSE06 single point, 4 runs (172 atoms): 526 to 946 s each on 16 vCPUs (AMD EPYC, Intel Xeon)."]}